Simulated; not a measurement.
{"formula": "Ba6Pt2Ag", "space_group": "R3", "property": "relaxed structure and formation energy", "method": {"name": "r²SCAN", "program": "our DFT code", "known_error": "On alloys and other crystals with few anions or none in our tests, it missed measured formation enthalpies by 0.05 eV per atom and volumes by 1.5% on average. Its competing phases and elements may have used any of our builds. Put on one zero, their energies agreed within 0.13 meV per atom in nine of ten, but about one magnetic run in fifty ended in another state."}, "notes": ["A learned potential took the relaxation's first steps, and DFT finished it. No distortion of lower symmetry was looked for, except any that an order of spins or orbitals brings, so the crystal may be unstable against one.", "The values with spin–orbit coupling rest on a further run, with no atom moved. All the others leave it out. In our tests on six compounds, our DFT code and VASP differed by 0.01 eV per atom on average in the coupling's effect on the formation energy.", "The hull is built from a list of measured and predicted phases of these elements, in the same method. Most of those were relaxed by a learned potential and then loosely by DFT, which in a few left the potential's cell as it was.", "In our tests the cohesive energies of 22 transition metals missed by 0.4 eV per atom on average, and a compound carries its elements' errors in proportion.", "The states at the Fermi level are averaged over about 0.1 eV.", "A label such as Ba1 counts that element's sites, in the structure's order.", "The formation energy is relative to bcc Ba, fcc Pt and fcc Ag.", "Our list of phases has no other structure of this formula, so none was compared."], "structure": {"cell": {"a": 8.02, "c": 22.714}, "sites": [["Ba", "9b", -0.0004, 0.3472, 0], ["Ba", "9b", 0.002, 0.7008, 0.4984], ["Pt", "3a", 0, 0, 0.4093], ["Pt", "3a", 0, 0, 0.5885], ["Ag", "3a", 0, 0, 0.0847]], "relaxed_in": "r²SCAN", "before_relaxation": {"source": "a calculated one from the Alexandria database", "space_group": "R3", "cell": {"a": 8.063, "c": 22.81}, "sites": [["Ba", "9b", 0, 0.3463, 0], ["Ba", "9b", 0.006, 0.7001, 0.4987], ["Pt", "3a", 0, 0, 0.4099], ["Pt", "3a", 0, 0, 0.5882], ["Ag", "3a", 0, 0, 0.0854]]}}, "values": {"formation_energy_eV_per_atom": -0.514, "energy_above_hull_meV_per_atom": 44, "cohesive_energy_eV_per_atom": 3.45, "band_gap_eV": 0.0, "states_at_fermi_level_per_eV_per_atom": 0.84, "unenhanced_sommerfeld_coefficient_mJ_per_K2_per_mol_of_atoms": 1.98, "density_g_per_cm3": 5.21, "volume_Å3_per_atom": 46.86, "magnetic_order": "none", "formation_energy_with_spin_orbit_eV_per_atom": -0.482, "band_gap_with_spin_orbit_eV": 0.0, "states_at_fermi_level_with_spin_orbit_per_eV_per_atom": 0.83, "dimensions_of_bonding": 3, "is_polar": true, "nearest_neighbours_Å": {"Ba–Pt": 3.14, "Ba–Ag": 3.36}, "neighbours": {"Ba1": "2 Pt at 3.14 and 3.16 Å and 1 Ag at 3.39 Å", "Ba2": "2 Pt at 3.15 and 3.16 Å and 1 Ag at 3.36 Å", "Pt1": "6 Ba (3 at 3.14 and 3 at 3.15 Å) [octahedron, angles 83 to 93°]", "Pt2": "6 Ba at 3.16 Å [octahedron, angles 83 to 94°]", "Ag": "6 Ba (3 at 3.36 and 3 at 3.39 Å) [octahedron, angles 85 to 93°]"}, "lowest_mixture_of_other_formulas": [{"formula": "Ba3Pt", "space_group": "R-3", "share_of_atoms": 0.444, "formation_energy_eV_per_atom": -0.579, "structure_is_from": "our own calculations"}, {"formula": "Ba2Pt", "space_group": "R-3m", "share_of_atoms": 0.333, "formation_energy_eV_per_atom": -0.723, "structure_is_from": "Alexandria"}, {"formula": "BaAg", "space_group": "Pnma", "share_of_atoms": 0.222, "formation_energy_eV_per_atom": -0.267, "structure_is_from": "the Materials Project"}], "energy_above_that_mixture_meV_per_atom": 44}, "notes_on_the_results": {"notes": ["No lower state came from starting with parallel or opposed spins. The relaxation ended with a net 0.24 μB in its cell of 9 atoms, which counts as only a trace, so the final run had no spin."]}, "run_times": {"relaxation_and_ground_state": ["The learned potential PET-MAD, first guess at the structure, which DFT may not use (9 atoms): 12 s on 4 vCPUs (AMD EPYC).", "Our DFT code, r²SCAN single point, 6 runs (9 atoms): from 16 s (98 k-points, light settings) to 40 s (98 k-points, spin-polarised, light settings) on 4 vCPUs (AMD EPYC), summing to 3.0 min.", "Our DFT code, r²SCAN single point, 5 runs (spin-polarised, light settings): from 24 s to 33 s (both of those: 9 atoms, 98 k-points) on 16 vCPUs (AMD EPYC), summing to 2.4 min.", "Our DFT code, r²SCAN relaxation, 2 runs (9 atoms): 14 s (6×6×6 k-mesh, 2 steps) and 45 s (100 k-points, spin-polarised, 5 steps) on 16 vCPUs (AMD EPYC).", "Our DFT code, r²SCAN single point with band energies (9 atoms, 100 k-points, bands at 90 k-points): 22 s on 16 vCPUs (AMD EPYC).", "Our DFT code, r²SCAN single point with density of states (9 atoms, 4×4×4 k-mesh, 8×8×8 k-mesh for the density of states): 15 s on 16 vCPUs (AMD EPYC).", "Our DFT code, r²SCAN+SOC single point with density of states (9 atoms, 4×4×4 k-mesh, 8×8×8 k-mesh for the density of states): 56 s on 16 vCPUs (AMD EPYC).", "Together these used 92 vCPU-minutes."]}}